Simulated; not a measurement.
{"formula": "RbNa2BiCl6", "space_group": "R3", "property": "Bader charges", "method": {"name": "r²SCAN+rVV10, with Bader's analysis of the density", "program": "our DFT code", "known_error": "In our tests on over 100 crystals, our DFT code's and VASP's mean charges of an element differed by 0.01 e in the median, and by about 0.3 e at most, in perchlorates, where our DFT code's match a calculation with all the electrons."}, "notes": ["A Bader charge is not an oxidation state: in a salt it's usually smaller, and in an alloy it also counts how the atoms share the space.", "Our own script averages the atoms' charges, and gives any maximum of the density on a bond between two like atoms of a non-metal or metalloid to those atoms.", "The values leave out spin–orbit coupling.", "The remaining notes are on the crystal's structure and ground state.", "Without spin–orbit coupling, the gap in r²SCAN+rVV10 of a compound of Pb, Bi or Po can be far wider than the real one, as it is in PbTe and Bi₂Te₃.", "With spin–orbit coupling a gap in r²SCAN+rVV10 is usually too narrow, so it needn't be nearer the real one than the gap without."], "values": {"mean_charges_e": {"Rb": 0.88, "Na": 0.88, "Bi": 1.76, "Cl": -0.73}, "mean_basin_volumes_Å3": {"Rb": 28.6, "Na": 9.1, "Bi": 21.2, "Cl": 35.6}}, "structure": {"cell": {"a": 7.188, "c": 19.165}, "sites": [["Rb", "3a", 0, 0, 0], ["Na", "3a", 0, 0, 0.2076], ["Na", "3a", 0, 0, 0.7266], ["Bi", "3a", 0, 0, 0.529], ["Cl", "9b", 0.0107, 0.3397, 0.7943], ["Cl", "9b", 0.1001, 0.7471, 0.2879]], "relaxed_in": "r²SCAN+rVV10", "starting_structure": "a calculated one from the Alexandria database"}, "ground_state": {"method": "r²SCAN+rVV10", "program": "our DFT code", "energy_above_hull_meV_per_atom": 28, "magnetic_order": "none"}, "run_times": {"this_property": ["Our DFT code, r²SCAN+rVV10 single point with Bader charges (10 atoms, 162 k-points): 36 s on 4 vCPUs (Intel Xeon)."]}}